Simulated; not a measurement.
{"formula": "K2SrV3F12", "space_group": "C2/m", "property": "relaxed structure and formation energy", "method": {"name": "r²SCAN+U (U = 1 eV on V)", "program": "dft", "known_error": "On oxides and halides with a U in our tests, it missed measured formation enthalpies by 0.03 eV per atom and volumes by 1% on average. Its competing phases and elements may have used any of our builds. Put on one zero, their energies agreed within 0.13 meV per atom in nine of ten, but about one magnetic run in fifty ended in another state."}, "notes": ["A learned potential took the relaxation's first steps, and DFT finished it. No distortion of lower symmetry was looked for, except any that an order of spins or orbitals brings, so the crystal may be unstable against one.", "The hull is built from a list of measured and predicted phases of these elements, in the same method. Most of those were relaxed by a learned potential and then loosely by DFT, which in a few left the potential's cell as it was.", "The energies of the metals with a U, and of O₂, F₂ and Cl₂, each have a shift that is fitted to measured formation enthalpies.", "In our tests on fluorides of Cr and Co, the method favoured the metal's higher valence by about 0.2 eV per metal atom, which bears on the energy above the hull.", "A label such as V1 counts that element's sites, in the structure's order.", "The formation energy is relative to bcc K, fcc Sr (ferromagnetic in r²SCAN, unlike the real metal; the moments lower that metal by about 8 meV per Sr atom), V's fitted energy and F₂'s fitted energy.", "Our list of phases has no other structure of this formula, so none was compared.", "In our tests on five chlorides and bromides, the gap in r²SCAN with a U was up to 1.5 eV too narrow. We have tested no fluoride, whose gap may be several eV too narrow.", "r²SCAN+U can choose the wrong magnetic order, or give one to a crystal that really has none.", "With a U, an order of the d orbitals can distort a crystal far more than it really does."], "caution": "Some of these results are doubtful; see the notes after them.", "values": {"formation_energy_eV_per_atom": -3.334, "energy_above_hull_meV_per_atom": 26, "band_gap_eV": 0.25, "gap_is_direct": false, "least_direct_gap_eV": 0.26, "density_g_per_cm3": 3.09, "volume_Å3_per_atom": 16.3, "magnetic_order": "ferromagnetic", "kind_of_order_is_decided_in_this_method": false, "net_moment_μB_per_formula_unit": 7.0, "dimensions_of_bonding": 3, "is_polar": false, "nearest_neighbours_Å": {"V–F": 1.91, "Sr–F": 2.38, "K–F": 2.66}, "neighbours": {"K": "7 F at 2.66 to 3.03 Å", "Sr": "8 F (2 at 2.38, 2 at 2.56 and 4 at 2.57 Å) [distorted SrF₈ hexagonal bipyramid]", "V1": "6 F (4 at 2.04 and 2 at 2.05 Å) [VF₆ octahedron, angles 84 to 96°]", "V2": "6 F (2 at 1.91, 2 at 1.93 and 2 at 2.02 Å) [VF₆ octahedron, angles 84 to 96°]", "F1": "1 V at 2.05 Å, 1 Sr at 2.38 Å and 1 K at 2.66 Å", "F2": "2 V at 2.02 Å (135° apart) and 1 Sr at 2.56 Å", "F3": "1 V at 1.91 Å, 1 Sr at 2.57 Å and 2 K at 2.70 and 2.73 Å", "F4": "2 V at 1.93 and 2.04 Å (137° apart) and 1 K at 3.03 Å"}, "shortest_distances_of_other_pairs_Å": {"Sr–V": 3.65, "K–K": 3.69, "V–V": 3.7, "K–V": 3.7}, "lowest_mixture_of_other_formulas": [{"formula": "KVF4", "space_group": "Pnma", "share_of_atoms": 0.333, "formation_energy_eV_per_atom": -3.221, "structure_is_from": "the Materials Project"}, {"formula": "Sr2VF7", "space_group": "P2_1/c", "share_of_atoms": 0.278, "formation_energy_eV_per_atom": -3.856, "structure_is_by_analogy": true}, {"formula": "K3V4F12", "space_group": "Im-3m", "share_of_atoms": 0.264, "formation_energy_eV_per_atom": -3.114, "structure_is_by_analogy": true}, {"formula": "KV2F6", "space_group": "P-1", "share_of_atoms": 0.125, "formation_energy_eV_per_atom": -3.149, "structure_is_from": "our own calculations"}], "energy_above_that_mixture_meV_per_atom": 26}, "structure": {"cell": {"a": 12.542, "b": 7.478, "c": 8.029, "beta": 128.8}, "sites": [["K", "4i", 0.3601, 0, 0.7087], ["Sr", "2a", 0, 0, 0], ["V", "2c", 0, 0, 0.5], ["V", "4e", 0.25, 0.25, 0], ["F", "4i", 0.0965, 0, 0.3671], ["F", "4i", 0.2308, 0, 0.0741], ["F", "8j", 0.0866, 0.2971, 0.9639], ["F", "8j", 0.1427, 0.1873, 0.7014]], "relaxed_in": "r²SCAN+U (U = 1 eV on V)", "before_relaxation": {"source": "a calculated one from the Alexandria database", "space_group": "R-3m", "cell": {"a": 7.684, "c": 17.491}, "sites": [["K", "6c", 0, 0, 0.3734], ["Sr", "3a", 0, 0, 0], ["V", "9d", 0.5, 0, 0.5], ["F", "18h", 0.1275, 0.8725, 0.1547], ["F", "18h", 0.1575, 0.8425, 0.7201]]}}, "notes_on_the_results": {"notes": ["The crystal's relaxation moved far from the starting structure.", "The crystal's relaxation began in space group R-3m with 18 atoms in the primitive cell, and didn't keep that symmetry.", "Through its 8 F, Sr shares edges with 4 V, and corners with 2 V. Through its 6 F, V1 shares corners with 2 Sr and 4 V (V–F–V 137°). Through its 6 F, V2 shares edges with 2 Sr, and corners with 4 V (V–F–V 135 to 137°). That count leaves out K.", "The magnetic order is undecided, since the lowest states are too close to rank with confidence.", "Occupations of the d shells' natural orbitals, out of 1 for each spin, with U = 1 eV on V: V2, majority 0.99 × 2, 0.25, 0.22, 0.16 and minority 0.18, 0.14, 0.09, 0.06 × 2; V1, majority 0.99, 0.97, 0.78, 0.13 × 2 and minority 0.11 × 2, 0.04 × 3.", "The electrons with a U may settle in several states, and this is the lowest that a search found in this cell. The orbitals with a U have less symmetry than the starting structure, and the atoms were free to follow.", "The band gap is indirect, from the zone-boundary point k = (0, 0, 0.5) to the zone-boundary point k = (1, 0, 0). Both edges of the gap belong to the majority spin. The least direct gap within one spin lies at the zone-boundary point k = (1, 0, 0). Here k is in the reciprocal axes of the conventional cell."]}, "run_times": {"relaxation_and_ground_state": ["The learned potential PET-OMat, first guess at the structure, which DFT may not use (18 atoms): 7 s on 4 vCPUs (Intel Xeon).", "r²SCAN+U single point, 13 runs (18 atoms): from 7 s (4×4×4 k-mesh, light settings) to 45 s (36 k-points, spin-polarised) on 4 vCPUs, summing to 6.0 min.", "r²SCAN+U single point, 29 runs (spin-polarised): from 8 s (18 atoms, 7×7×7 k-mesh) to 3.5 min (72 atoms, 100 k-points) on 16 vCPUs, summing to 18 min.", "r²SCAN+U search for the lowest filling of the orbitals, 3 runs (18 atoms, 2×2×2 k-mesh, spin-polarised, light settings): 31 s to 2.4 min each on 4 vCPUs, summing to 3.8 min.", "r²SCAN+U relaxation, 6 runs (spin-polarised): from 14 s (18 atoms, 4×4×4 k-mesh, 2 steps) to 10 min (72 atoms, 36 k-points, 19 steps) on 16 vCPUs (Intel Xeon), summing to 16 min.", "r²SCAN+U single point with band energies, 2 runs (18 atoms, 144 k-points, spin-polarised): 23 s (bands at 29 k-points) and 69 s (bands at 133 k-points) on 16 vCPUs (Intel Xeon).", "Together these used 10 vCPU-hours."]}}